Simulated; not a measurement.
{"series": "RuCp(CO)2* → RuCp(CO)* + CO* (Cp is cyclopentadienyl, C5H5), on the clean faces of conductors", "what_changes": "the face", "about": "These values are gathered from the members' own records, and the series may have further members that aren't given here. A pair of members is compared in the methods that have both. The methods disagree on it if two put it in opposite orders, each by more than any stated margin, and it's otherwise too close to tell if one is within that margin. Signs are counted likewise. A percentage is null where the mean size is within the margin. Agreement between methods doesn't show that they're right.", "quantities": [{"quantity": "the reaction's energy, in eV", "methods_and_checks": ["Plane-wave PAW DFT. rev-vdW-DF2 made the structures and vibrations, from starts that learned potentials proposed, and r²SCAN+rVV10, optB88-vdW and RPBE are single points on those structures. optB88-vdW is close kin to rev-vdW-DF2, so their agreement shows little, and RPBE has no dispersion, so it binds large fragments too weakly. A star marks what is adsorbed. Each fragment is alone in its cell on a clean face, where a film that grows is crowded and rough. Energies are electronic, with no zero-point energy unless they say so. Against 9 binding energies of H, O and small molecules on Ru, Rh and Ir, derived from measurements, the mean absolute error was 0.33 eV (29% of the mean size) in rev-vdW-DF2, 0.49 (43%) in r²SCAN+rVV10, 0.33 (29%) in optB88-vdW and 0.29 (25%) in RPBE. In rev-vdW-DF2, all of them were too strong. RPBE's error is mostly that of NH₃ and two alkanes, which it binds too weakly or not at all. In rev-vdW-DF2, 7 differences between them of over 0.2 eV (0.61 on average) were 25% off, and 100% had the right sign. So rev-vdW-DF2 missed our pass mark (0.2 eV and 25%, with differences under 50% off and 85% right in sign). Trends between faces are barely tested. No measured case had a halogen, a precursor or a large ligand, or was on Mo or a compound. In all 26 whole reactions that were checked against tabulated enthalpies (of metal halides, carbonyls and RuO₄), all four methods put the way from the gaseous precursor to the film too far uphill, by a mean 1.6 to 1.9 eV a molecule (47% to 57% of the mean size). Their spread doesn't show this error, and how it's shared among the steps is unknown."], "members": [{"member": "Ru(0001)", "rev-vdW-DF2": -0.06, "r²SCAN+rVV10": -0.04, "optB88-vdW": -0.17, "RPBE": -0.36}, {"member": "Ru(10-11)", "rev-vdW-DF2": -0.38, "r²SCAN+rVV10": -0.36, "optB88-vdW": -0.4, "RPBE": -0.55}, {"member": "Ru(10-15)", "note": "RuCp(CO)2* has a ring that lies on the slab, and holds its Ru by only one carbon, so it's well on the way to splitting. RuCp(CO)* has a ring that lies on the slab, and holds its Ru by only one carbon, so it's well on the way to splitting.", "rev-vdW-DF2": -0.68, "r²SCAN+rVV10": -0.82, "optB88-vdW": -0.61, "RPBE": -0.48}], "agreement": {"margin": 0.05, "all methods but RPBE": {"on_each_member's_sign": {"agree": 2, "disagree": 0, "too_close_to_tell": 1}, "on_each_pair's_order": {"agree": 3, "disagree": 0}}, "all methods": {"on_each_member's_sign": {"agree": 2, "disagree": 0, "too_close_to_tell": 1}, "on_each_pair's_order": {"agree": 2, "disagree": 1}}, "r²SCAN+rVV10 against rev-vdW-DF2": {"on_each_member's_sign": {"agree": 2, "disagree": 0, "too_close_to_tell": 1}, "on_each_pair's_order": {"agree": 3, "disagree": 0}, "mean_difference": -0.0333, "mean_absolute_difference_as_percent_of_the_mean_size": 16.1, "mean_absolute_difference_in_changes_between_members_as_percent_of_their_mean_size": 25.8}, "optB88-vdW against rev-vdW-DF2": {"on_each_member's_sign": {"agree": 3, "disagree": 0}, "on_each_pair's_order": {"agree": 3, "disagree": 0}, "mean_difference": -0.02, "mean_absolute_difference_as_percent_of_the_mean_size": 17.9, "mean_absolute_difference_in_changes_between_members_as_percent_of_their_mean_size": 29.0}, "RPBE against rev-vdW-DF2": {"on_each_member's_sign": {"agree": 3, "disagree": 0}, "on_each_pair's_order": {"agree": 2, "disagree": 1}, "mean_difference": -0.09, "mean_absolute_difference_as_percent_of_the_mean_size": 59.8, "mean_absolute_difference_in_changes_between_members_as_percent_of_their_mean_size": 80.6}}}, {"quantity": "the barrier, as the rise from the reactants to the highest of them, the top and the products, in eV", "methods_and_checks": ["Plane-wave PAW DFT. rev-vdW-DF2 made the structures and vibrations, from starts that learned potentials proposed, and r²SCAN+rVV10, optB88-vdW and RPBE are single points on those structures. optB88-vdW is close kin to rev-vdW-DF2, so their agreement shows little, and RPBE has no dispersion, so it binds large fragments too weakly. A star marks what is adsorbed. Each fragment is alone in its cell on a clean face, where a film that grows is crowded and rough. Energies are electronic, with no zero-point energy unless they say so. Against 15 barriers of small molecules on Ru, Rh, Ir and NiAl, derived from measurements (three are those of functionals that match molecular beams, one of them RPBE), the mean absolute error was 0.41 eV (46% of the mean size) in rev-vdW-DF2, 0.50 (55%) in r²SCAN+rVV10, 0.35 (39%) in optB88-vdW and 0.16 (18%) in RPBE. On average rev-vdW-DF2 put the 7 from the gas 0.56 eV (77%) too low, the 5 splittings on the surface 0.29 eV (31%) too low and the 3 recombinations 0.28 eV (22%) too high. In rev-vdW-DF2, 29 differences between them of over 0.2 eV (0.87 on average) were 58% off, and 86% had the right sign. So rev-vdW-DF2 missed our pass mark (0.2 eV and 25%, with differences under 50% off and 85% right in sign). RPBE met it. Trends between faces are barely tested. No measured case had a halogen, a precursor or a large ligand, or was on Mo or a silicide. In all 26 whole reactions that were checked against tabulated enthalpies (of metal halides, carbonyls and RuO₄), all four methods put the way from the gaseous precursor to the film too far uphill, by a mean 1.6 to 1.9 eV a molecule (47% to 57% of the mean size). Their spread doesn't show this error, and how it's shared among the steps is unknown."], "members": [{"member": "Ru(0001)", "rev-vdW-DF2": 0.31, "r²SCAN+rVV10": 0.34, "optB88-vdW": 0.2, "RPBE": 0.16}, {"member": "Ru(10-11)", "rev-vdW-DF2": 0.17, "r²SCAN+rVV10": 0.18, "optB88-vdW": 0.16, "RPBE": 0.12}, {"member": "Ru(10-15)", "note": "RuCp(CO)2* has a ring that lies on the slab, and holds its Ru by only one carbon, so it's well on the way to splitting. RuCp(CO)* has a ring that lies on the slab, and holds its Ru by only one carbon, so it's well on the way to splitting.", "rev-vdW-DF2": 0.08, "r²SCAN+rVV10": 0.06, "optB88-vdW": 0.07, "RPBE": 0.13}], "agreement": {"margin": 0.05, "all methods but RPBE": {"on_each_member's_sign": {"agree": 3, "disagree": 0}, "on_each_pair's_order": {"agree": 2, "disagree": 0, "too_close_to_tell": 1}}, "all methods": {"on_each_member's_sign": {"agree": 3, "disagree": 0}, "on_each_pair's_order": {"agree": 0, "disagree": 0, "too_close_to_tell": 3}}, "r²SCAN+rVV10 against rev-vdW-DF2": {"on_each_member's_sign": {"agree": 3, "disagree": 0}, "on_each_pair's_order": {"agree": 3, "disagree": 0}, "mean_difference": 0.00667, "mean_absolute_difference_as_percent_of_the_mean_size": 10.7, "mean_absolute_difference_in_changes_between_members_as_percent_of_their_mean_size": 21.7}, "optB88-vdW against rev-vdW-DF2": {"on_each_member's_sign": {"agree": 3, "disagree": 0}, "on_each_pair's_order": {"agree": 2, "disagree": 0, "too_close_to_tell": 1}, "mean_difference": -0.0433, "mean_absolute_difference_as_percent_of_the_mean_size": 23.2, "mean_absolute_difference_in_changes_between_members_as_percent_of_their_mean_size": 43.5}, "RPBE against rev-vdW-DF2": {"on_each_member's_sign": {"agree": 3, "disagree": 0}, "on_each_pair's_order": {"agree": 0, "disagree": 0, "too_close_to_tell": 3}, "mean_difference": -0.05, "mean_absolute_difference_as_percent_of_the_mean_size": 44.6, "mean_absolute_difference_in_changes_between_members_as_percent_of_their_mean_size": 87.0}}}]}